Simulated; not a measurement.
{"formula": "ScCu5Al7", "space_group": "Imm2", "property": "optical response and colour of a metal", "method": {"name": "r²SCAN", "program": "dft", "known_error": "In our tests on 21 metals, its reflectance near 633 nm missed the measured one by 4 percentage points in the median, but by 19 to 28 in copper, TiN and AuAl₂, and in an earlier test by 38 in VN."}, "notes": ["The spectrum is that of independent particles, without local fields or spin–orbit coupling. The free electrons' damping isn't calculated, but taken as 0.1 eV. The transitions between bands are smeared by 0.1 eV, and their lifetimes, which would smooth peaks and dips, are left out.", "A reflectance is a flat surface's at normal incidence, and the colour is that of its mirror reflection in daylight. They and ε are means over polarisations. The film is free-standing and has that mean ε, and the sunlight is AM1.5G. The sphere is far smaller than the wavelength, and a value for a range is a mean over photon energy.", "r²SCAN puts the filled d bands of Cu too high, so any transitions from them begin too low, in a true metal by some tenths of an eV.", "The lowest plasmon is taken as the first energy at which ε₁ rises through zero with an ε₂ under 2, or under 5 if that zero is sharp. The strongest peak of energy loss can lie far higher. Over 8 eV ε₁ often grazes zero, so the plasmon can be many eV wide, and another zero could have counted. Its energy hasn't been tested against measurement."], "structure": {"cell": {"a": 5.031, "b": 8.586, "c": 8.548}, "sites": [["Sc", "2a", 0, 0, 0], ["Cu", "2b", 0, 0.5, 0.2688], ["Cu", "8e", 0.2488, 0.2534, 0.744], ["Al", "2a", 0, 0, 0.3473], ["Al", "2a", 0, 0, 0.6568], ["Al", "2b", 0, 0.5, 0.7231], ["Al", "4d", 0, 0.2976, 0.4884], ["Al", "4d", 0, 0.3447, 0.0034]], "relaxed_in": "r²SCAN", "starting_structure": "a calculated one from the Alexandria database"}, "values": {"unscreened_plasma_energy_of_free_electrons_eV": 4.56, "least_unscreened_plasma_energy_over_polarisations_eV": 3.94, "polarisation_of_plasmon_and_onset": "along a", "lowest_plasmon_eV": 16.49, "interband_onset_eV": null, "reflectance_percent": {"450 nm": 62, "550 nm": 61, "633 nm": 62, "650 nm": 61}, "permittivity_at_633_nm": {"ε1": 0.15, "ε2": 33}, "interband_ε2": {"0.5 eV": 81, "0.75 eV": 50, "1 eV": 32, "1.25 eV": 31, "1.5 eV": 29, "2 eV": 32, "3 eV": 22, "5 eV": 7.0}, "colour_CIELAB": {"L*": 83, "a*": 1, "b*": 0, "C*": 1}, "sunlight_absorbed_by_an_opaque_piece_percent": 36, "daylight_through_a_10_nm_film_percent": 14, "width_of_hyperbolic_range_eV": 0.0, "absorption_of_a_small_sphere_in_water_um2_per_um3": {"400 to 700 nm": 9.8, "700 to 1350 nm": 4.3}, "mean_interband_ε2_from_800_to_2500_nm": 42}, "ground_state": {"method": "r²SCAN", "program": "dft", "energy_above_hull_meV_per_atom": 0, "magnetic_order": "none"}, "notes_on_the_results": {"notes": ["The free electrons' plasma energy is 4.56 eV (5.3 along a, 4.4 along b and 3.9 along c). The plasmon is given for light polarised along a, where the crystal conducts best. With the transitions between bands, the lowest plasmon lies at 16.49 eV, where that polarisation's ε₁ rises through zero and ε₂, with the free electrons' part, is 0.46.", "For light polarised along a, the ε₂ of the transitions between bands is already over 1 at 0.3 eV, the lowest energy that is looked at, so no onset is given. A clear window, in which it stays under 1 just above the plasmon, is looked for only where the plasmon lies under 5 eV.", "At 633 nm, by axis, ε is −5.6 + 32i along a, 0.84 + 30i along b and 5.2 + 38i along c. Depending on the polarisation, it reflects 64% along a, 59% along b and 62% along c, a contrast of 5 points.", "The absorption of a small sphere of it in water has no strong, clear peak between 0.5 and 5 eV, but rises to 68 μm² per μm³ by 5 eV. The sphere's plasmon needs ε₁ near −3.5 and a small ε₂.", "From 1.07 eV to 2.25 eV, ε₁ is negative for one polarisation and positive for another. But to count as hyperbolic it has to be larger in size than ε₂ in both, and no such range is 0.05 eV wide. Within that stretch it comes nearest at 1.25 eV, where ε is −9.2 + 34i along a, −0.77 + 33i along b and 7.8 + 29i along c."]}, "run_times": {"this_property": ["r²SCAN single point with independent-particle optics (13 atoms, 320 k-points, 63 empty bands, k·p interpolation between the k-points): 67 min on 4 vCPUs (AMD EPYC)."]}}